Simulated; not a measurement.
{"formula": "K2H7P3O9", "space_group": "P-1", "property": "Seebeck coefficient against doping and temperature", "of": {"carriers": "electrons"}, "method": {"name": "Boltzmann equation at a constant relaxation time, on HSE06's bands with spin–orbit coupling, as our own script fitted them to its levels and r²SCAN's", "program": "The DFT code and BoltzTraP2 26.3.1", "known_error": "In our only tests with gaps over 1 eV in r²SCAN, on three oxides and TiCoSb, whose gaps reach 2.2 eV, it fell short of all 14 measured coefficients, typically by a third. Our checks add no k-points between the lines that a note describes, so a value can occasionally be off by several times what they show, above all where many bands cross near an edge, as in a supercell."}, "notes": ["Each mass is that of one parabolic band with as many electrons and the same conductivity or Seebeck coefficient.", "The values without an axis are for grains of all orientations side by side. In so low a symmetry the axes are the conductivity's principal ones, which are found anew at each doping and temperature.", "While one sign of carrier conducts, the coefficient depends on how the relaxation time changes with energy, and not on its length. The second set of values has scattering in proportion to the density of states, which in doped crystals missed measurements by more, nearly always falling short, and sometimes had the wrong sign.", "The highest power factor is sought among the dopings of 10¹⁷ to 10²¹ per cm³ that give the coefficient the carriers' own sign, and leave the Fermi level within 0.5 eV of the gap.", "Doping only moves the Fermi level in the static crystal's bands, which is crude at 10²¹ per cm³. Phonon drag and polarons are left out, and whether the crystal can be so doped or so heated isn't calculated.", "The remaining notes are on the crystal's structure and ground state.", "The gap in r²SCAN is typically 20 to 30% too narrow, by our tests."], "structure": {"cell": {"a": 7.601, "b": 8.504, "c": 8.984, "alpha": 78.63, "beta": 67.39, "gamma": 87.57}, "sites": [["K", "2i", 0.0871, 0.0784, 0.152], ["K", "2i", 0.1842, 0.5972, 0.0971], ["H", "2i", 0.1549, 0.5885, 0.5035], ["H", "2i", 0.202, 0.2554, 0.6355], ["H", "2i", 0.2497, 0.9146, 0.4222], ["H", "2i", 0.3531, 0.2949, 0.2503], ["H", "2i", 0.4243, 0.5186, 0.6628], ["H", "2i", 0.4293, 0.9147, 0.6239], ["H", "2i", 0.4485, 0.8228, 0.2101], ["P", "2i", 0.0337, 0.7189, 0.5158], ["P", "2i", 0.3558, 0.3658, 0.7555], ["P", "2i", 0.4398, 0.8955, 0.7785], ["O", "2i", 0.0035, 0.2406, 0.6408], ["O", "2i", 0.1338, 0.3213, 0.3228], ["O", "2i", 0.1521, 0.8601, 0.5299], ["O", "2i", 0.178, 0.3747, 0.9013], ["O", "2i", 0.2465, 0.9078, 0.9072], ["O", "2i", 0.3362, 0.264, 0.6354], ["O", "2i", 0.401, 0.9895, 0.2388], ["O", "2i", 0.4711, 0.7038, 0.2026], ["O", "2i", 0.4933, 0.2825, 0.1878]], "relaxed_in": "r²SCAN", "starting_structure": "a measured one from the Crystallography Open Database"}, "values": {"net_doping_per_cm3": [1e+18, 1e+19, 1e+20, 1e+21], "seebeck_coefficient_microvolt_per_K": {"300 K": [-676, -477, -280, -81], "600 K": [-719, -520, -321, -117], "900 K": [-745, -547, -348, -147]}, "seebeck_coefficient_with_scattering_by_density_of_states_microvolt_per_K": {"300 K": [-651, -453, -258, -74], "600 K": [-707, -508, -310, -109], "900 K": [-737, -538, -340, -140]}, "seebeck_coefficient_by_axis_microvolt_per_K": {"best conducting": {"300 K": [-677, -478, -280, -77], "600 K": [-712, -513, -314, -105], "900 K": [-733, -534, -335, -133]}, "second": {"300 K": [-670, -472, -277, -91], "600 K": [-728, -529, -331, -129], "900 K": [-754, -555, -356, -152]}, "third": {"300 K": [-684, -485, -284, -76], "600 K": [-727, -528, -329, -134], "900 K": [-770, -571, -373, -182]}}, "conductivity_over_relaxation_time_1e18_per_ohm_m_s": {"300 K": [0.0082, 0.082, 0.81, 6.9], "600 K": [0.0063, 0.062, 0.61, 5.2], "900 K": [0.0048, 0.048, 0.48, 4.1]}, "conductivity_over_relaxation_time_by_axis_1e18_per_ohm_m_s": {"best conducting": {"300 K": [0.014, 0.14, 1.4, 12], "600 K": [0.01, 0.1, 1.0, 8.2], "900 K": [0.0076, 0.075, 0.74, 6.1]}, "second": {"300 K": [0.0077, 0.077, 0.75, 6.7], "600 K": [0.006, 0.06, 0.59, 5.2], "900 K": [0.0049, 0.049, 0.48, 4.2]}, "third": {"300 K": [0.0032, 0.032, 0.32, 2.5], "600 K": [0.0025, 0.025, 0.25, 2.0], "900 K": [0.0021, 0.021, 0.21, 1.8]}}, "fermi_level_above_the_conduction_band_bottom_eV": {"300 K": [-0.15, -0.09, -0.02, 0.07], "600 K": [-0.34, -0.22, -0.1, 0.04], "900 K": [-0.55, -0.37, -0.19, 0.01]}, "conductivity_mass_in_electron_masses": {"300 K": [3.4, 3.4, 3.5, 4.1], "600 K": [4.5, 4.5, 4.6, 5.5], "900 K": [5.8, 5.8, 5.9, 6.9]}, "seebeck_mass_in_electron_masses": {"300 K": [4.1, 4.1, 4.0, 2.8], "600 K": [2.9, 2.9, 2.8, 2.2], "900 K": [2.3, 2.3, 2.3, 2.0]}, "highest_power_factor_over_relaxation_time_1e10_W_per_m_K2_s": {"300 K": 8.2, "600 K": 9.3, "900 K": 9.7}, "doping_at_that_power_factor_per_cm3": {"300 K": 3e+20, "600 K": 4e+20, "900 K": 6e+20}, "seebeck_coefficient_at_that_power_factor_microvolt_per_K": {"300 K": -178, "600 K": -193, "900 K": -194}, "gap_of_these_bands_eV": 8.34}, "ground_state": {"method": "r²SCAN", "program": "dft", "energy_above_hull_meV_per_atom": 18, "magnetic_order": "none"}, "notes_on_the_results": {"notes": ["The bands are r²SCAN's, corrected by a fit to HSE06's own levels at 48 k-points. Near the edges the fit misses a point that is left out of it by about 8 meV, on average.", "The bands have a gap of 8.34 eV, against a gap of 7.29 eV in r²SCAN with spin–orbit coupling.", "Within 0.3 eV of their bottom, the conduction bands have minima at Γ (one valley), at a point near k = (0.12, 0.04, 0.42) (2 valleys, 0.18 eV higher) and at the zone-boundary point k = (0.5, −0.5, 0) (one valley, 0.19 eV higher). Here k is in the reciprocal axes of the conventional cell. Valleys with a barrier of under 15 meV between them count as one. Where two bands cross, the interpolation can make the crossing look like a valley.", "The sums count the calculated bands' states within 1.2 eV of the band edges, with BoltzTraP2's limit on the Fermi function's argument (fd._FD_XMAX) set to 60. For the second set, our script finds the mean squared velocity at each energy in bins of 0.005 meV, on up to eight randomly shifted k-meshes.", "BoltzTraP2 interpolated the bands from 459 k-points that symmetry leaves distinct, and misses further points near the edges by about 1 meV. The crystal's lattice planes lie up to 8.3 Å apart, so each k-point near a band edge was put on a line of 16 across the zone, at right angles to those planes. As a check, the sums were repeated with lines of half as many, and with a Fourier series that is smoother from one line to the next, each time with other random shifts. That changes the given tables of Seebeck coefficients and conductivities by 3% or less, with a coefficient's size taken as at least 86 μV/K and at most 500."]}, "run_times": {"this_property": ["r²SCAN+SOC single point with band energies, 5 runs (42 atoms, 3×3×3 k-mesh): from 31 s (bands at 42 k-points) to 3.0 min (bands at 51 k-points) on 16 vCPUs, summing to 6.8 min.", "Gaussian-process model of a hybrid's correction to the bands, 4 runs: 1 to 2 s each on 4 vCPUs (AMD EPYC), summing to 5 s.", "HSE06+SOC single point with band energies, 4 runs (42 atoms, 8 k-points, light settings): from 1.8 min (bands at 9 k-points) to 3.1 min (bands at 12 k-points) on 32 vCPUs (Intel Xeon), summing to 9.5 min.", "r²SCAN+SOC single point with band energies, 4 runs (42 atoms, 3×3×3 k-mesh): from 1.7 min (bands at 78 k-points) to 3.9 min (bands at 79 k-points) on 16 vCPUs (Intel Xeon), summing to 11 min.", "BoltzTraP2, band interpolation and Boltzmann transport, 3 runs (42 atoms, 29 bands): from 35 s (231 irreducible k-points) to 39 s (459 irreducible k-points) on 4 vCPUs (AMD EPYC), summing to 1.8 min.", "BoltzTraP2, band interpolation and search for valleys (42 atoms, 29 bands, 151 irreducible k-points): 2 s on 4 vCPUs (AMD EPYC).", "Together these used 10 vCPU-hours."]}}